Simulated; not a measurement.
{"formula": "LiNbOsGe", "space_group": "F-43m", "property": "Bader charges", "method": {"name": "r²SCAN, with Bader's analysis of the density", "program": "our DFT code", "known_error": "In our tests on over 100 crystals, our DFT code's and VASP's mean charges of an element differed by 0.01 e in the median, and by about 0.3 e at most, in perchlorates, where our DFT code's match a calculation with all the electrons."}, "notes": ["A Bader charge is not an oxidation state: in a salt it's usually smaller, and in an alloy it also counts how the atoms share the space.", "Our own script averages the atoms' charges, and gives any maximum of the density on a bond between two like atoms of a non-metal or metalloid to those atoms.", "The values leave out spin–orbit coupling.", "The remaining notes are on the crystal's structure and ground state.", "In an intermetallic compound, boride, carbide or silicide of a transition metal, the gap in r²SCAN can be too wide as well as too narrow."], "structure": {"cell": {"a": 6.117}, "sites": [["Li", "4a", 0, 0, 0], ["Nb", "4c", 0.25, 0.25, 0.25], ["Os", "4b", 0.5, 0.5, 0.5], ["Ge", "4d", 0.75, 0.75, 0.75]], "relaxed_in": "r²SCAN", "starting_structure": "a calculated one from the Alexandria database"}, "values": {"mean_charges_e": {"Li": 0.84, "Nb": 1.08, "Os": -1.56, "Ge": -0.36}, "mean_basin_volumes_Å3": {"Li": 3.0, "Nb": 14.6, "Os": 22.4, "Ge": 17.2}}, "ground_state": {"method": "r²SCAN", "program": "our DFT code", "energy_above_hull_meV_per_atom": 0, "magnetic_order": "none"}, "run_times": {"this_property": ["Our DFT code, r²SCAN single point with Bader charges (4 atoms, 9×9×9 k-mesh): 9 s on 4 vCPUs (Intel Xeon)."]}}